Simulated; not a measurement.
{"formula": "Ti5NbZn4", "space_group": "P4/mmm", "property": "Bader charges", "method": {"name": "r²SCAN, with Bader's analysis of the density", "program": "our DFT code", "known_error": "In our tests on over 100 crystals, our DFT code's and VASP's mean charges of an element differed by 0.01 e in the median, and by about 0.3 e at most, in perchlorates, where our DFT code's match a calculation with all the electrons."}, "notes": ["Sites are numbered by element in the order of the structure's list, and are given only where an element's atoms differ by 0.05 e or more.", "A Bader charge is not an oxidation state: in a salt it's usually smaller, and in an alloy it also counts how the atoms share the space.", "Our own script averages the atoms' charges, and gives any maximum of the density on a bond between two like atoms of a non-metal or metalloid to those atoms.", "Electrons between the atoms, as in an electride, count as an atom's unless the density has a maximum there."], "caution": "The crystal's structure or ground state is in some doubt; see the notes after the results.", "structure": {"cell": {"a": 3.224, "c": 15.302}, "sites": [["Ti", "1a", 0, 0, 0], ["Ti", "2g", 0, 0, 0.1958], ["Ti", "2g", 0, 0, 0.3947], ["Nb", "1d", 0.5, 0.5, 0.5], ["Zn", "2h", 0.5, 0.5, 0.0972], ["Zn", "2h", 0.5, 0.5, 0.2953]], "relaxed_in": "r²SCAN", "starting_structure": "a calculated one from the Alexandria database"}, "values": {"mean_charges_e": {"Ti": 1.01, "Nb": -0.75, "Zn": -1.08}, "charges_of_unlike_sites_e": {"Ti1": 1.09, "Ti2": 1.07, "Ti3": 0.92}, "mean_basin_volumes_Å3": {"Ti": 12.3, "Nb": 21.6, "Zn": 19.0}}, "ground_state": {"method": "r²SCAN", "program": "our DFT code", "energy_above_hull_meV_per_atom": 38, "magnetic_order": "antiferromagnetic"}, "notes_on_the_results": {"notes": ["The remaining notes are on the crystal's structure and ground state.", "Only some starts reach its moments, and DFT often gives such a metal moments that the real one lacks, so this one's may not be real."]}, "run_times": {"this_property": ["Our DFT code, r²SCAN single point with Bader charges (20 atoms, 288 k-points, spin-polarised): 34 s on 16 vCPUs (AMD EPYC)."]}}